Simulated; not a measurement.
{"formula": "Sr2Ag2US6", "space_group": "C2/m", "property": "refractive index and optical absorption", "method": {"name": "r²SCAN+rVV10 by independent particles, moved to HSE06's gap, without excitons, local fields, phonons or spin–orbit coupling", "program": "dft", "known_error": "In our tests on 54 crystals with direct gaps over 1.2 eV, it missed the refractive index measured below the gap by 3% on average, while Abbe numbers were about a quarter too high, and absorption near the edge was often only half the measured."}, "notes": ["The onsets share the error of HSE06's gap. In our three tests on gaps that end in an empty f level, HSE06 without spin–orbit coupling lay 0 to 1.1 eV above the measured optical gap.", "Coordinates of k are in the reciprocal axes of the conventional cell.", "The remaining notes are on the crystal's structure and ground state.", "r²SCAN+rVV10 puts Cu's and Ag's filled d levels too high, so such a compound's gap is typically 0.6 to 1.1 eV too narrow, and can close.", "With spin–orbit coupling a gap in r²SCAN+rVV10 is usually too narrow, so it needn't be nearer the real one than the gap without."], "caution": "Some of these results are doubtful; see the notes after them.", "values": {"refractive_index_at_long_wavelengths": 2.48, "electronic_permittivity": 6.17, "refractive_index_at_589_nm": 3.11, "refractive_index_at_589_nm_by_polarisation": {"at 27° from a": 2.71, "along b": 3.09, "at 14° from c": 3.48}, "birefringence_at_long_wavelengths": 0.256, "birefringence_at_589_nm": 0.772, "abbe_number": null, "onset_of_direct_absorption_at_1_per_μm_eV": 1.74, "onset_above_band_gap_eV": 0.19, "onset_of_direct_absorption_at_10_per_μm_eV": 2.16, "direct_absorption_at_589_nm_per_μm": 5.5, "efficiency_of_an_ideal_solar_cell_0.5_μm_thick_by_direct_absorption_percent": 24.8}, "structure": {"cell": {"a": 7.354, "b": 12.718, "c": 6.259, "beta": 103.42}, "sites": [["Ag", "4g", 0, 0.1205, 0], ["Sr", "4h", 0, 0.3317, 0.5], ["U", "2c", 0, 0, 0.5], ["S", "4i", 0.2505, 0, 0.2767], ["S", "8j", 0.1957, 0.1477, 0.7345]], "relaxed_in": "r²SCAN+rVV10", "starting_structure": "a calculated one from the Alexandria database"}, "ground_state": {"method": "r²SCAN+rVV10", "program": "dft", "energy_above_hull_meV_per_atom": 58, "magnetic_order": "none"}, "notes_on_the_results": {"notes": ["Every transition is moved up by 1.08 eV, which makes the least direct gap 1.55 eV, as in HSE06. That is also its band gap.", "The transition across r²SCAN+rVV10's least direct gap, at the zone-boundary point k = (0, 1, 0.5), is forbidden or nearly so: its Kane energy 2|p|²/m is under 0.01 eV. No transition at that point up to 3.0 eV higher has a mean Kane energy of 1 eV.", "Some polarisation reaches 1 per μm at 1.73 eV, and at 2.07 eV all of them do, a spread of 0.34 eV. The first polarisation lies along c and the last along b, 90° apart.", "Up to 9 eV, the mean ε₂, smoothed by 0.1 eV, has 5 peaks, of which the lowest in energy and the most prominent are 4.4 at 2.4 eV, 4.3 at 3.1 eV, 5.8 at 7.0 eV and 5.9 at 8.2 eV.", "Light of 589 nm lies above the direct gap, so the index there is the real part of a complex one, which we haven't tested and which can change fast with the wavelength. The mean index doesn't rise from 656 nm to 486, where it is 2.79 and 2.53, so it has no Abbe number.", "Sunlight (AM1.5G) offers 27.2 mA/cm² above the band gap of 1.55 eV, of which a film 500 nm thick on a mirror, with no reflection at its front, absorbs 21.6. With only the radiative loss of a perfect absorber with that gap, a film's efficiency would be 24.8%. That is as uncertain as the absorption near the edge.", "The shift exceeds the gap that it corrects, so the strength of the absorption near the edge is uncertain. With an empty 5f shell, the real absorption can begin far under HSE06's gap. UO₃'s begins about 1 eV under it (Wei et al., Chem. Sci. 16, 6744, 2025), and uranyl salts absorb from 2.5 eV (Skrodzki et al., Sci. Rep. 8, 11629, 2018), though our HSE06 gives UO₂F₂ a gap of 5.0 eV. If p, d or f levels of uranium form a band edge, spin–orbit coupling mixes them, which can brighten a weak or forbidden transition, though not one that parity forbids, and can shrink the spread between polarisations. r²SCAN+rVV10 misplaces the f levels of uranium, so the transitions from or to them are unreliable.", "Spin–orbit coupling, which is left out, narrows the least direct gap by 0.15 eV, and may move the onsets by as much. The absorption at 589 nm could then be much stronger."]}, "run_times": {"this_property": ["HSE06 single point with band energies (11 atoms, 75 k-points, bands at 7 k-points): 6.4 min on 16 vCPUs (Intel Xeon).", "r²SCAN+rVV10 single point with independent-particle optics (11 atoms, 150 k-points, 128 bands, k·p interpolation between the k-points): 41 s on 16 vCPUs (Intel Xeon).", "r²SCAN+rVV10 single point with independent-particle optics (11 atoms, 150 k-points, 1 k-point for the optics, 37 empty bands): 29 s on 16 vCPUs (Intel Xeon).", "Together these used 2.0 vCPU-hours."]}}